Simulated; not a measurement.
{"formula": "NbPt9Cu2", "space_group": "P4/mmm", "property": "plasma frequency and Fermi velocity", "method": {"name": "r²SCAN", "program": "The DFT code and BoltzTraP2 26.3.1", "known_error": "In our tests on 28 metals, its plasma frequencies missed the measured ones by 13% in the median and were mostly too high, most of all in the magnets Fe and FeSn, at 1.7 and 2.6 times the measured."}, "notes": ["BoltzTraP2 interpolated the bands from 1836 irreducible k-points. The sums over the Fermi surface are at 300 K, without spin–orbit coupling. The plasma frequency is Drude's, unscreened. All electrons are taken to have one mean free path λ, which isn't calculated. Correlations that make electrons heavier are left out."], "structure": {"cell": {"a": 3.913, "c": 11.627}, "sites": [["Nb", "1a", 0, 0, 0], ["Pt", "1c", 0.5, 0.5, 0], ["Pt", "2e", 0, 0.5, 0.5], ["Pt", "2h", 0.5, 0.5, 0.3347], ["Pt", "4i", 0, 0.5, 0.1686], ["Cu", "2g", 0, 0, 0.3396]], "relaxed_in": "r²SCAN", "starting_structure": "a calculated one from the Alexandria database"}, "values": {"plasma_frequency_eV": 4.29, "rms_fermi_velocity_1e5_m_per_s": 3.01, "resistivity_times_mean_free_path_1e-16_ohm_m2": 9.08, "lowest_plasma_frequency_eV": 3.66, "highest_plasma_frequency_eV": 4.58, "resistivity_times_mean_free_path_along_best_axis_1e-16_ohm_m2": 8.07, "resistivity_times_mean_free_path_along_worst_axis_1e-16_ohm_m2": 12.1}, "ground_state": {"method": "r²SCAN", "program": "dft", "energy_above_hull_meV_per_atom": 23, "magnetic_order": "none"}, "notes_on_the_results": {"notes": ["The plasma frequency is 4.58 eV in the ab plane and 3.66 along c, with a root mean square of 4.29. On their own k-mesh, these sums have 1.15 states per eV and atom at the Fermi level.", "The resistivity times λ is 8.07 × 10⁻¹⁶ Ω m² in the ab plane and 12.1 along c, with a harmonic mean of 9.08."]}, "run_times": {"this_property": ["r²SCAN single point with band energies (12 atoms, 256 k-points, bands at 56 k-points): 57 s on 4 vCPUs (Intel Xeon).", "r²SCAN single point with band energies, 10 runs (12 atoms, 256 k-points): from 9 s (bands at 126 k-points) to 45 s (bands at 612 k-points) on 16 vCPUs, summing to 3.2 min.", "BoltzTraP2, band interpolation and Boltzmann transport, 5 runs (12 atoms, 10 bands): from 4 s (56 irreducible k-points) to 24 s (1,836 irreducible k-points) on 4 vCPUs (AMD EPYC), summing to 45 s.", "Together these used 58 vCPU-minutes."]}}